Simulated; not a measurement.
{"formula": "C20H15N3O2", "space_group": "P-1", "property": "effective masses", "method": {"name": "r²SCAN+rVV10 without spin–orbit coupling or phonons, as the bare bands' conductivity masses, averaged over each edge's carriers at 300 K", "program": "The DFT code and BoltzTraP2 26.3.1"}, "notes": ["A carrier's mass is the harmonic mean over directions.", "The distance to the next band is the least at one k-point, among the states within 0.1 eV of the edge.", "A density-of-states mass gives the effective density of states at 300 K, and can lie under the conductivity mass where a band isn't parabolic.", "Values are capped at 50 mₑ. A heavier mass is only rough, and the interpolation's noise can make it far too light.", "Coordinates of k are in the reciprocal axes of the conventional cell.", "The remaining notes are on the crystal's structure and ground state.", "In a crystal of molecules, the gap in r²SCAN+rVV10 was typically 35 to 45% narrower than by G₀W₀ in our tests."], "values": {"electron_mass_mₑ": 16, "electron_masses_by_direction_mₑ": {"along a": 6.0, "at 11° from the normal to the ac plane": 49, "at 12° from c": "over 50"}, "electron_density_of_states_mass_mₑ": 10, "effective_density_of_conduction_states_at_300_K_per_cm3": 8.1e+20, "conduction_bottom_at": "zone-boundary point k = (0, 0.5, 0)", "distance_to_the_next_conduction_band_eV": 0.07, "hole_mass_mₑ": 3.5, "hole_masses_by_direction_mₑ": {"at 12° from the normal to the ac plane": 2.0, "at 13° from the normal to the ab plane": 3.9, "at 10° from a": 12}, "hole_density_of_states_mass_mₑ": 3.4, "effective_density_of_valence_states_at_300_K_per_cm3": 1.6e+20, "valence_top_at": "Γ", "distance_to_the_next_valence_band_eV": 0.2}, "structure": {"cell": {"a": 8.091, "b": 9.932, "c": 9.884, "alpha": 84.53, "beta": 85.12, "gamma": 78.4}, "sites": [["C", "2i", 0.0098, 0.1675, 0.1051], ["C", "2i", 0.0128, 0.9614, 0.8272], ["C", "2i", 0.0587, 0.3509, 0.6209], ["C", "2i", 0.0618, 0.2749, 0.5055], ["C", "2i", 0.0945, 0.7207, 0.5498], ["C", "2i", 0.1331, 0.9343, 0.1865], ["C", "2i", 0.1357, 0.7259, 0.9134], ["C", "2i", 0.1758, 0.9808, 0.7772], ["C", "2i", 0.213, 0.3483, 0.6826], ["C", "2i", 0.217, 0.2, 0.4518], ["C", "2i", 0.2283, 0.5727, 0.378], ["C", "2i", 0.2391, 0.6442, 0.4923], ["C", "2i", 0.2471, 0.5018, 0.0099], ["C", "2i", 0.2878, 0.961, 0.1374], ["C", "2i", 0.2958, 0.093, 0.0739], ["C", "2i", 0.2931, 0.7467, 0.8614], ["C", "2i", 0.3116, 0.8746, 0.7935], ["C", "2i", 0.3123, 0.4188, 0.8887], ["C", "2i", 0.3628, 0.2745, 0.6275], ["C", "2i", 0.3633, 0.2013, 0.5122], ["H", "2i", 0.0983, 0.7775, 0.6373], ["H", "2i", 0.0765, 0.4703, 0.8205], ["H", "2i", 0.1204, 0.8337, 0.2348], ["H", "2i", 0.1914, 0.0796, 0.7271], ["H", "2i", 0.203, 0.4308, 0.0894], ["H", "2i", 0.2178, 0.1422, 0.3638], ["H", "2i", 0.3417, 0.5123, 0.3304], ["H", "2i", 0.3604, 0.6377, 0.5339], ["H", "2i", 0.3498, 0.5425, 0.0459], ["H", "2i", 0.4011, 0.882, 0.1453], ["H", "2i", 0.4047, 0.6673, 0.8757], ["H", "2i", 0.4168, 0.1175, 0.0347], ["H", "2i", 0.4372, 0.8888, 0.7556], ["H", "2i", 0.4791, 0.2725, 0.6744], ["H", "2i", 0.4833, 0.144, 0.4723], ["O", "2i", 0.1047, 0.6084, 0.9837], ["O", "2i", 0.4578, 0.3525, 0.8814], ["N", "2i", 0.0854, 0.5745, 0.3227], ["N", "2i", 0.1634, 0.193, 0.0572], ["N", "2i", 0.1974, 0.4232, 0.7957]], "relaxed_in": "r²SCAN+rVV10", "starting_structure": "a measured one from the Crystallography Open Database"}, "ground_state": {"method": "r²SCAN+rVV10", "program": "dft", "energy_above_hull_meV_per_atom": 210, "magnetic_order": "none"}, "notes_on_the_results": {"notes": ["Electrons, whose edge lies at the zone-boundary point k = (0, 0.5, 0): 6.03 mₑ along a, 49.1 at 11° from the normal to the ac plane and 180 at 12° from c, with a harmonic mean of 15.7. Their density-of-states mass, with all bands and valleys, is 10.2 mₑ. At the edge's own wavevector, the next band lies 0.14 eV higher. Among the states within 0.1 eV of the edge, that vertical distance falls to about 0.07 eV.", "The remaining notes are on the crystal's structure and ground state.", "Its volume ends 6% smaller than in the measured structure from which it began. The calculation leaves out thermal and zero-point expansion."], "on_the_method": {"known_error": "We have no test on crystals of molecules or on bands as narrow as its electrons' and holes', whose masses depend strongly on the functional, and whose real carriers often hop as small polarons."}}, "run_times": {"this_property": ["r²SCAN+rVV10 single point with band energies, 5 runs (80 atoms, 12 k-points): from 37 s (bands at 98 k-points) to 2.4 min (bands at 320 k-points) on 16 vCPUs, summing to 8.2 min.", "BoltzTraP2, band interpolation and Boltzmann transport (80 atoms, 8 bands, 388 irreducible k-points): 3 s on 4 vCPUs (AMD EPYC).", "Together these used 2.2 vCPU-hours."]}}